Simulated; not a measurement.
{"material": "amorphous Zr₅₄Ca₄₆", "nominal_atomic_percent": {"Ca": 46.0, "Zr": 54.0}, "how_its_cells_were_made": "The learned potential PET-MAD-S 1.6 cooled 6 melts of about 100 atoms (starting temperature 2100 to 2300 K) at 23 to 26 K/ps, with its pressure corrected to DFT's, to 45% of their starting temperature, and then to 300 K in a few ps. VASP, in r²SCAN at one k-point, without spin, then relaxed each glass's atoms and volume at 0 K. So fast a quench leaves more disorder than a real glass has, and the composition may really crystallise or unmix.", "caution": "Some of these results are doubtful; see the notes after them.", "cell": "Number 6 of 6. One cell's values scatter about the glass's.", "atoms_in_the_cell": {"Ca": 46, "Zr": 54}, "structure": {"method": "A learned potential's quench, relaxed in r²SCAN by VASP.", "cubic_cell_side_angstrom": 14.748, "positions_angstrom": {"Ca": [[9.7, 1.63, 3.65], [14.34, 6.72, 8.41], [7.52, 6.92, 5.2], [10.65, 6.35, 7.37], [3.76, 7.28, 5.04], [9.19, 3.75, 0.08], [10.8, 14.66, 6.53], [6.44, 7.01, 1.8], [5.75, 4.09, 14.26], [1.15, 6.15, 11.96], [10.14, 5.38, 3.13], [2.82, 4.9, 1.72], [9.21, 12.81, 11.87], [3.16, 1.29, 5.08], [1.21, 4.66, 5.57], [0.02, 0.63, 7.47], [10.63, 1.26, 12.48], [8.84, 4.01, 10.65], [1.36, 3.47, 9.28], [8.59, 3.42, 6.81], [12.06, 5.89, 14.31], [10.07, 9.1, 10.25], [6.38, 3.53, 3.28], [13.9, 4.89, 2.4], [2.83, 2.63, 12.72], [6.69, 1.18, 12.26], [12.38, 3.64, 5.62], [7.11, 7.13, 8.96], [14.45, 1.19, 3.94], [8.43, 6.76, 13.1], [8.3, 0.29, 0.69], [7.36, 9.91, 12.31], [1.05, 1.27, 0.65], [3.32, 7.03, 8.69], [3.85, 0.69, 9.11], [13.84, 2.9, 12.47], [8.02, 0.24, 8.92], [6.62, 0.36, 5.34], [12.14, 1.61, 1.08], [4.97, 4.02, 6.88], [12.08, 2.92, 9.11], [12.51, 14.08, 10.09], [4.53, 0.6, 1.25], [4.5, 7.43, 12.71], [11.94, 6.19, 10.92], [5.15, 4.23, 10.52]], "Zr": [[6.07, 12.83, 14.16], [1.03, 14.67, 11.42], [5.87, 12.55, 11.03], [4.66, 12.33, 5.04], [4.0, 11.05, 12.86], [0.47, 7.57, 0.26], [13.08, 12.21, 7.11], [0.33, 12.16, 8.99], [2.3, 13.4, 3.26], [11.06, 9.26, 13.87], [10.69, 11.66, 8.44], [1.46, 9.51, 10.06], [2.96, 12.19, 10.16], [11.96, 13.61, 3.41], [9.34, 12.77, 2.93], [11.43, 10.82, 1.98], [10.84, 8.49, 4.08], [12.08, 11.34, 11.97], [13.48, 7.28, 5.14], [0.9, 7.8, 3.28], [9.61, 8.33, 1.27], [8.02, 10.0, 3.45], [8.76, 11.21, 0.36], [12.01, 9.27, 6.81], [12.87, 8.28, 1.74], [14.27, 13.01, 1.73], [7.73, 12.07, 5.7], [2.11, 10.56, 4.45], [1.73, 9.44, 13.35], [13.59, 13.89, 13.43], [5.13, 10.02, 9.65], [6.02, 10.07, 0.72], [1.0, 10.31, 1.74], [7.72, 11.59, 8.75], [10.78, 11.43, 5.27], [13.74, 8.79, 12.31], [0.4, 9.68, 6.82], [14.57, 12.74, 4.67], [6.42, 12.56, 2.53], [13.2, 9.79, 9.38], [1.65, 12.99, 14.18], [3.27, 8.47, 1.13], [0.4, 11.64, 11.87], [3.72, 11.83, 1.19], [13.69, 10.86, 14.47], [5.18, 12.52, 7.86], [4.86, 9.9, 3.36], [11.28, 13.08, 0.16], [3.16, 10.3, 7.46], [5.96, 9.78, 6.53], [3.87, 14.16, 12.36], [13.52, 10.08, 4.11], [2.12, 12.9, 6.51], [8.92, 9.57, 6.89]]}}, "density": {"method": "The volume that VASP's r²SCAN gave after the learned potential's quench.", "known_error": "Against 31 measured amorphous metals it was 3% high on average, and its root-mean-square error in a change was 9%.", "g_per_cm3": 3.5}, "resistivity": {"method": "Calculated by the Kubo–Greenwood formula, in r²SCAN without spin, by our plane-wave PAW DFT code, at 500 eV on a shifted 3×3×3 mesh. The formula's delta function is broadened to a half-width of 0.1 eV at 1/e of its height. The conductivity is averaged over the axes. The structure is VASP's relaxed one, with no thermal motion, so the temperature enters only by the Fermi function. Spin–orbit coupling, localisation beyond the cell, and a real sample's impurities, voids and surfaces are left out.", "known_error": "It narrowly missed our bar on 93 measured amorphous metals with under 40% of Mn, Fe and Co. It was about 10% low on average, and the root-mean-square error of the logarithm was 26% (32% among films), against 53% for one constant. By a split made afterwards, the 71 that are based on transition metals give 21% against 28%, with 83% of clearly different pairs in the right order, where our bar is 85%. All ten that measure over 300 µΩ cm came out at 0.4 to 0.7 of that. Only one of the 93 held nitrogen, and none was a boride or phosphide of an early transition metal.", "at_300_k_microohm_cm": 161.0, "at_other_broadenings_microohm_cm": {"0.05 eV": 158.0, "0.2 eV": 162.0, "0.4 eV": 171.0}, "notes_on_the_results": {"cautions": ["Among the checked alloys that were calculated at 100 to 200 µΩ cm, one constant did as well as this method (22%), so a small difference from another such alloy may not be real."]}}, "density_of_states": {"method": "Our sums over the same levels, in r²SCAN without spin, by our plane-wave PAW DFT code, each broadened by exp(−x²/s²) with s = 0.15 eV, and counting both spins.", "known_error": "It wasn't checked against measurements. A measured Sommerfeld coefficient is larger than the bare one, by the electrons' coupling to vibrations and spins.", "at_the_fermi_level_per_ev_and_atom": 1.2}, "notes_on_the_results": {"caution": ["Some or all of this alloy's cells have partly unmixed, into domains about as wide as a cell. So the values can depend on the cell's size, and needn't be a uniform glass's."]}, "run_times": ["r²SCAN ground state and Kubo–Greenwood sums in our DFT code (100 atoms): 602 s on 16 vCPUs (AMD EPYC)."]}